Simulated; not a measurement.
{"formula": "Ba3Sr3Bi2N2", "space_group": "P6_3/mmc", "property": "electronic permittivity and Born charges", "method": {"name": "HSE06 perturbation theory, with the ions held, on the structure from r²SCAN+rVV10", "program": "dft", "known_error": "In our tests of HSE06 on 19 crystals without moments, the electronic permittivity was typically 2% from the measured one, and at worst 35% too low."}, "notes": ["Those differ slightly, which adds to the error of any difference between the runs, and can by itself fail a check.", "The structure's stability wasn't tested in HSE06.", "The remaining notes are on the crystal's structure and ground state.", "The ground state's two gaps alone don't show whether spin–orbit coupling has inverted the bands.", "Without spin–orbit coupling, the gap in r²SCAN+rVV10 of a compound of Pb, Bi or Po can be far wider than the real one, as it is in PbTe and Bi₂Te₃.", "With spin–orbit coupling a gap in r²SCAN+rVV10 is usually too narrow, unless the bands are inverted, so it needn't be nearer the real one than the gap without."], "caution": "Some of these results are doubtful; see the notes after them.", "values": {"electronic_permittivity": null, "refractive_index": null, "principal_refractive_indices": null, "birefringence": null, "reflectance_below_the_gap": null, "electronic_polarisability_Å3_per_formula_unit": null, "electronic_permittivity_tensor": null, "born_charges_e": null}, "structure": {"cell": {"a": 7.496, "c": 12.632}, "sites": [["Ba", "6h", 0.8261, 0.6522, 0.25], ["Sr", "6g", 0.5, 0, 0], ["Bi", "2a", 0, 0, 0], ["Bi", "2c", "1/3", "2/3", 0.25], ["N", "4f", "1/3", "2/3", 0.6143]], "relaxed_in": "r²SCAN+rVV10", "starting_structure": "a calculated one from the Materials Project"}, "ground_state": {"method": "r²SCAN+rVV10", "program": "dft", "energy_above_hull_meV_per_atom": 11, "magnetic_order": "none"}, "notes_on_the_results": {"notes": ["The numbers that follow are only as calculated, and are too unsure to count as results. The response to a field didn't converge with the k-points of our usual mesh, and no finer one was run.", "Electronic permittivity ε∞, with the ions held: 8.61 in the plane of a and b and 8.76 along c, with a mean of 8.66. Well below the gap and above the vibrations, the mean gives a refractive index of 2.943, and the birefringence is 0.026, with the higher index for a field along c.", "Born charges in e, as means over directions: Ba +2.56 (principal values +2.38, +2.41 and +2.87), Sr +2.59 (principal values +2.34, +2.61 and +2.81), Bi1 −3.27, Bi2 −3.26, N −4.45.", "Where the gap without exact exchange is narrow or closed, as it is here, HSE06's electronic permittivity can be far off.", "Spin–orbit coupling may invert the bands, and these values, which leave it out, could then be far off."]}, "run_times": {"this_property": ["HSE06 single point (20 atoms, 18 k-points): 28 s on 16 vCPUs (AMD EPYC).", "HSE06 DFPT permittivity and Born charges with their ground state (20 atoms, 18 k-points): 13 min on 32 vCPUs (AMD EPYC).", "r²SCAN DFPT permittivity and Born charges with their ground state (20 atoms, 18 k-points): 85 s on 16 vCPUs (AMD EPYC).", "r²SCAN DFPT permittivity and Born charges with their ground state (20 atoms, 75 k-points, further k-points of its own for the field's response): 2.2 min on 16 vCPUs (AMD EPYC).", "Together these used 8.1 vCPU-hours."]}}